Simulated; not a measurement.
{"formula": "Cu2Ga2SeS3", "space_group": "C2", "property": "point defect", "of": {"defect": "Si on Ga's site"}, "method": {"name": "HSE06 supercell at one k-point, with the atoms held where r²SCAN left them after a search in PBEsol, and corrected for its size", "program": "VASP 6.6.1, with our DFT code for the band gap and the permittivities, and pydefect 0.10.1 for the correction", "known_error": "Twenty donors' levels were 0.13 eV from measured ones on average, but the eight deeper than 0.1 eV were 0.3 off and the worst 1.2."}, "notes": ["Charges from +1 to −1 were calculated, in a supercell of 48 atoms whose images lie 10.0 Å apart. There, at one mean-value k-point, away from Γ, VASP relaxed eleven defect structures with PBEsol, and then, with r²SCAN, the best at each charge that the defect held. A relaxation stops, often at its first step in the second functional, once it is predicted to gain under 4 meV more in the first or 8 meV in the second, and that gain is counted. One that runs out of steps may have up to 50 meV left. The size correction (after Kumagai and Oba) uses a static permittivity of 9.9 to 10.7 by axis.", "Only the nearest neighbours are listed, so longer bonds may be left out.", "A shallow level's depth isn't the hybrid's own, since the model takes its mass and permittivity from the study in r²SCAN.", "The remaining notes are on the crystal's structure and ground state.", "r²SCAN puts Cu's and Ag's filled d levels too high, so such a compound's gap is typically 0.6 to 1.1 eV too narrow, and can close."], "values": {"host_band_gap_eV": 1.93, "stable_charges": [1, 0], "transition_levels": [{"charges": "+1/0", "above_valence_band_eV": 1.91, "below_conduction_band_eV": 0.02, "kind": "shallow donor"}]}, "structure": {"cell": {"a": 11.926, "b": 5.38, "c": 5.397, "beta": 116.67}, "sites": [["Cu", "4c", 0.1324, 0, 0.8679], ["Ga", "4c", 0.1267, 0.4804, 0.3825], ["Se", "2a", 0, 0.7444, 0], ["S", "2b", 0, 0.2353, 0.5], ["S", "4c", 0.2498, 0.2355, 0.2522]], "relaxed_in": "r²SCAN", "starting_structure": "a calculated one from the Open Quantum Materials Database"}, "ground_state": {"method": "r²SCAN", "program": "our DFT code", "energy_above_hull_meV_per_atom": 5, "magnetic_order": "none"}, "notes_on_the_results": {"notes": ["VASP then ran HSE06 on three of the defect's structures and on the perfect cell, with the atoms held. Those are the states that were stable in r²SCAN or might become so, and the hybrid hasn't tested any other charge. The valence-band top is the perfect cell's highest level, moved by r²SCAN's step from its k-point to the true top, and the gap of 1.9 eV is HSE06's by our DFT code.", "As the Fermi level rises through the gap, the defect's charge goes from +1 to 0. (+1/0) is shallow: no deeper state of its electron was found, and a hydrogen-like model with a calculated band mass of 0.17 free-electron masses binds it by roughly 0.022 eV. No negative state was found to be stable in the gap (though the crossing (+1/−1) lies only 0.08 eV inside the conduction band).", "Counting from the valence-band top, the study from r²SCAN's energies, in the same gap, has (+1/0) shallow, about 0.022 eV from the conduction-band bottom by a hydrogen-like model.", "At a charge of +1, it has 3 S at 2.17 Å and 1 Se at 2.30 Å, where Ga had 3 S at 2.30 Å and 1 Se at 2.40 Å."]}, "run_times": {"this_property": ["Our DFT code, r²SCAN single point (8 atoms, 60 k-points): 6 s on 4 vCPUs (AMD EPYC).", "Our DFT code, HSE06 single point (8 atoms, 5×5×5 k-mesh): 72 s on 16 vCPUs (AMD EPYC).", "Our DFT code, r²SCAN single point with band energies (8 atoms, 128 k-points, bands at 4 k-points): 9 s on 4 vCPUs (AMD EPYC).", "Our DFT code, r²SCAN DFPT Γ-point phonons, permittivity and Born charges with their ground state (8 atoms, 128 k-points, 432-point k-mesh for the density and further k-points of its own for the field's response): 2.0 min on 16 vCPUs (AMD EPYC).", "pydefect, finite-size charge corrections, 19 runs: 2 to 3 s each on 4 vCPUs, summing to 44 s.", "Its runs, timed or not, include those on the perfect crystal, and the semilocal search for the defect's structures."]}}